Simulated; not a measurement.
{"formula": "Ta2AlC", "space_group": "P6_3/mmc", "property": "relaxed structure and ground state", "method": {"name": "optB88-vdW", "program": "VASP 6.6.1", "in_general": "The crystal is relaxed with density functional theory in VASP, a plane-wave PAW code, using optB88-vdW, a nonlocal van der Waals functional, with spin. DFT starts from a learned potential's guess (PET-MAD or PET-OMat) where that lies near the starting structure, and from the starting structure too where the guess goes far. A few collinear magnetic orders are tried wherever a moment survives, and the relaxation keeps the starting symmetry unless such an order lowers it. All this is at 0 K, for perfectly ordered crystals, without zero-point energy, spin–orbit coupling or a Hubbard U. VASP gives the energies, forces and stresses, and our own optimiser moves the atoms and the cell, with the stress corrected for the finite cutoff."}, "structure": {"cell": {"a": 3.097, "c": 13.906}, "sites": [["Ta", "4f", "1/3", "2/3", 0.5905], ["Al", "2c", "1/3", "2/3", 0.25], ["C", "2a", 0, 0, 0]], "relaxed_in": "optB88-vdW", "starting_structure": "a calculated one from the Materials Project", "before_relaxation": {"space_group": "P6_3/mmc", "cell": {"a": 3.08, "c": 13.933}, "sites": [["Ta", "4f", "1/3", "2/3", 0.5899], ["Al", "2c", "1/3", "2/3", 0.25], ["C", "2a", 0, 0, 0]]}}, "values": {"volume_Å3_per_atom": 14.44, "density_g_per_cm3": 11.53, "formation_energy_eV_per_atom": -0.548, "band_gap_eV": 0.0, "magnetic_order": "none"}, "notes_on_the_results": {"notes": ["Relaxed Ta₂AlC: space group P6_3/mmc, 8 atoms in the primitive cell, 14.44 Å³ per atom, 11.53 g/cm³", "Neighbours: Ta has 3 C at 2.19 Å, 3 Al at 2.85 Å and 9 Ta (3 at 3.09 and 6 at 3.10 Å). Al has 6 Ta at 2.85 Å and 6 Al at 3.10 Å [anticuboctahedron]. C has 6 Ta at 2.19 Å [CTa₆ octahedron].", "Formation energy: −0.548 eV per atom, from bcc Ta (space group Im-3m), fcc Al (space group Fm-3m) and graphite (space group P6_3/mmc).", "Magnetism: no moments. No lower state came from starting with parallel spins.", "Band gap (optB88-vdW): none, so it is a metal. The density of states at the Fermi level, averaged over about 0.1 eV, is 0.36 per eV per atom."]}, "run_times": {"this_calculation": ["VASP, optB88-vdW single point, 4 runs (8 atoms): from 24 s (300 k-points, light settings) to 41 s (72 k-points, spin-polarised, light settings) on 16 vCPUs, summing to 2.3 min.", "The learned potential PET-OMat, finite-difference Hessian to precondition DFT's relaxation, 2 runs (8 atoms): 8 to 9 s each on 4 vCPUs.", "VASP, optB88-vdW relaxation, 2 runs (8 atoms, 4 steps): 1.8 min (300 k-points) and 1.9 min (507 k-points) on 16 vCPUs.", "VASP, optB88-vdW single point with band energies (8 atoms, 507 k-points, bands at 114 k-points): 62 s on 16 vCPUs (AMD EPYC).", "Together these used 1.9 vCPU-hours."]}}